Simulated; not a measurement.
{"property": "hyperfine couplings of a paramagnetic defect, as ESR and ENDOR would see them", "host": "crystalline InGaZnO₄, with Ga and Zn ordered in rows", "formula": "InGaZnO4", "defect": "Cr on a site of Ga", "symbol": "Cr_Ga", "charge": 0, "spin_S": "3/2", "method": "Every coupling is calculated by DFT, and not measured, in the plane-wave PAW program VASP 6.6.1 (a patched build), with the tensors as in Szász, Hornos, Marsman and Gali (Phys. Rev. B 88, 075202). Each is under its method's name: the screened hybrid HSE06; DD-PBE0, an unscreened hybrid with a share of 1/ε∞ = 0.247 of exact exchange (with ε∞ from r²SCAN in our DFT code); the meta-GGA r²SCAN; or the GGA PBEsol. With less exact exchange a trapped carrier tends to spread further. The cell has 168 sites, on r²SCAN's lattice from our DFT code, with the Γ point alone, a cutoff of 405 eV and the PAW files Cr_pv, Ga_d_GW, In_d, O and Zn_GW. The starting structure and the spin came from an earlier search over sites, shapes and spins, in r²SCAN and HSE06 in our DFT code. HSE06 relaxed it at that spin, aiming at forces under 0.05 eV/Å. Each method was then made self-consistent at that one structure and spin, from HSE06's orbitals. The contact term includes VASP's perturbative term for the core's polarisation at Cr and O, which VASP finds with a GGA's potential in every method. It leaves out the frozen core's polarisation at Ga, In and Zn. No zero-field splitting is given, since this method can't give one for spins on heavier atoms or on separate anions. The calculation is scalar-relativistic, with no spin–orbit coupling, and so has no g shift and no orbital term. It has no vibrations either. Nuclear spins, moments and abundances are from EasySpin's table, after Stone (IAEA INDC(NDS)-0658 and 0650). For Zn the quadrupole moment is from Stone's later table (INDC(NDS)-0833).", "lab_check": "For transition-metal guests' own nuclei, the method missed its check against 28 measured couplings: HSE06's median error in a coupling's size was 39%, with 8 within 30%. DD-PBE0's was 39%, r²SCAN's 51% and PBEsol's 48%. Even the 16 d³ and d⁵ ions of V to Fe, which have little orbital moment, were all too small in size in HSE06, by 30 to 57%. The 5 d⁷ and d⁸ ions of Co, Ni and Cu, whose orbital term is left out, were all too large, by 15 to 216%. For nuclei other than transition-metal guests' own, the method passed its check against 73 measured couplings of 45 centres: HSE06's median error in a coupling's size was 7%, with 65 within 30%. DD-PBE0's was 7%, r²SCAN's 10% and PBEsol's 19%. HSE06's median error in 16 measured quadrupole couplings' sizes was 8%, and 58 of 71 centres had the point group of their source's model. Signs weren't checked, and many of the measured values were read from abstracts or from others' tables. Another 8 measured centres have no finished calculation.", "known_error": "In tests in HSE06 on a few centres, the largest coupling of the atom with the most spin changed by up to 7% in a cell twice as large (5 centres, in SiC, AlN, Si₃N₄ and HfO₂), by up to 3% with a higher cutoff and finer grids (9 centres), and by under 1% when relaxed further (10). In the first two of those tests, weaker couplings changed by up to 11% and 6%. All of those were at the Γ point. For five more centres in smaller cells of InGaZnO₄, In₂O₃ and ZnO, three of them at a mean-value point, the higher cutoff and finer grids changed none by over 4%. In narrower gaps the spin reaches further, and the errors are larger: for Se⁺ in Si, in PBEsol, 512 sites on a mesh changed the nearest Si's coupling by about 20%, and a weaker one by over a factor of two. Each PAW file was tested on a few small radicals or free ions, against all-electron X2C in PySCF in the same functional, with the coupling's operator by our own code. Each isotope below has VASP's error in a for the worst test with s-like spin, and for the worst with pure p or d spin, whose a comes from polarisation alone, where there was such a test. Those errors are percentages of the all-electron HSE06 value, and a positive one lies on the side away from zero. With p or d spin, much of r²SCAN's and PBEsol's difference from HSE06 in a is this error in the core's treatment, so b and the atoms' spins compare the functionals more fairly. The field gradients weren't tested in that way. Quadrupole couplings of B, Zn, Ga, Ge and In may be somewhat off. Searching 47 defects again, with three times the random moves, found a state that was over 0.1 eV lower at 5 of their 154 stable charges (3%), all in oxides.", "definitions": "Couplings are for H = S·A·I, with the state's whole spin S, and include the sign of the isotope's magnetic moment. The isotropic part a is the contact term. The axial part b is half of the dipolar principal value of largest size, so an axial tensor has a + 2b along its axis and a − b across it. At g = 2, 28.0 MHz splits a line by 1 mT. Vzz is the electric field gradient's principal value of largest size, and η is |Vxx − Vyy|/|Vzz|. In the methods other than HSE06, b and Vzz are from the principal values whose axes lie nearest to HSE06's. An atom's spin is the net spin, in electrons, of all the space that is nearer to it than to any other atom, so a vacancy's is shared among its neighbours. The parts by angular momentum are those within its PAW sphere, which misses much of a diffuse orbital and can take in some of a neighbour's. Places are in Å from the defect's middle. They and the axes are in the Cartesian frame of the primitive cell below. A small v is a vacancy.", "notes": ["In PBEsol the electrons didn't converge, or VASP stopped with an error, so no values are given there.", "Spin lies in the d shell of Cr. Except in high-spin d⁵ and octahedral d³, the missing orbital term can change its couplings by up to a factor of three, or even their sign."], "structure_in_HSE06": {"in_words": "One Cr lies on a 5-fold site of Ga, with 5 O at 1.90 to 2.04 Å.", "atoms_as_element_x_y_z_spin": ["Cr 0.00 0.00 0.00 2.82", "O 1.63 0.94 -0.24 0.03", "O 0.15 -1.93 -0.14 0.04", "O -1.60 1.10 -0.14 0.04", "O 0.01 0.01 1.96 0.02", "O 0.05 0.02 -2.04 0.00"]}, "spin_on_all_atoms_by_element": {"HSE06": {"Cr": 2.82, "Ga": 0.02, "In": 0.01, "O": 0.14, "Zn": 0.01}, "DD-PBE0": {"Cr": 2.81, "Ga": 0.02, "In": 0.01, "O": 0.15, "Zn": 0.01}, "r²SCAN": {"Cr": 2.77, "Ga": 0.03, "In": 0.01, "O": 0.18, "Zn": 0.01}}, "isotopes": {"⁵³Cr": {"I": "3/2", "γ/2π_MHz/T": -2.411, "Q_barn": -0.15, "natural_abundance_percent": 9.501, "tests_on_radicals": {"with pure d spin": {"all_electron_a_in_HSE06_MHz": 62.9, "VASP's_error_percent": {"HSE06": 1, "r²SCAN": 27, "PBEsol": 7}}}}, "⁶⁹Ga": {"I": "3/2", "γ/2π_MHz/T": 10.248, "Q_barn": 0.171, "natural_abundance_percent": 60.108, "tests_on_radicals": {"with s-like spin": {"all_electron_a_in_HSE06_MHz": 1783, "VASP's_error_percent": {"HSE06": -1, "r²SCAN": -3, "PBEsol": 0}}, "with pure p spin": {"all_electron_a_in_HSE06_MHz": -310, "VASP's_error_percent": {"HSE06": 22, "r²SCAN": 31, "PBEsol": 5}}, "VASP's_error_in_b_in_HSE06_percent": -2}}, "¹¹⁵In": {"I": "9/2", "γ/2π_MHz/T": 9.386, "Q_barn": 0.77, "natural_abundance_percent": 95.71, "tests_on_radicals": {"with s-like spin": {"all_electron_a_in_HSE06_MHz": 3007, "VASP's_error_percent": {"HSE06": -3, "r²SCAN": 0, "PBEsol": 1}}, "with pure p spin": {"all_electron_a_in_HSE06_MHz": -489, "VASP's_error_percent": {"HSE06": -3, "r²SCAN": 2, "PBEsol": -2}}, "VASP's_error_in_b_in_HSE06_percent": 0}}, "¹⁷O": {"I": "5/2", "γ/2π_MHz/T": -5.774, "Q_barn": -0.0256, "natural_abundance_percent": 0.038, "tests_on_radicals": {"with s-like spin": {"all_electron_a_in_HSE06_MHz": -275, "VASP's_error_percent": {"HSE06": 3, "r²SCAN": 15, "PBEsol": 6}}, "with pure p spin": {"all_electron_a_in_HSE06_MHz": -58.8, "VASP's_error_percent": {"HSE06": 5, "r²SCAN": 69, "PBEsol": 19}}, "VASP's_error_in_b_in_HSE06_percent": 2}}, "⁶⁷Zn": {"I": "5/2", "γ/2π_MHz/T": 2.669, "Q_barn": 0.122, "natural_abundance_percent": 4.1, "tests_on_radicals": {"with s-like spin": {"all_electron_a_in_HSE06_MHz": 577, "VASP's_error_percent": {"HSE06": -2, "r²SCAN": -1, "PBEsol": 0}}, "VASP's_error_in_b_in_HSE06_percent": 3}}}, "about_the_shells": "No symmetry was imposed on the runs. The approximate point group has those of the crystal's operations that keep the nearby atoms within 0.07 Å (0.2 Å in a flexible network, if its bonds match), and the main spins and their couplings within 15%, in HSE06 or on a mesh if one was run. Spins and tensors are averaged over it, since the supercell and its k-point often have less symmetry than the defect. Where they split like nuclei by more than that, the group found is too low. A shell is the nuclei of one element that lie about as far from the defect's middle and whose principal values match within about 5% of the largest, by symmetry or by chance. Its values are their mean, and its place, neighbours and axis are those of one of them. Only the defect's own atoms, those with the most spin and the most strongly coupled are given, and none that lies nearly as close to the defect's image in the next cell. The values are for one frozen structure, whose spin can be gathered on fewer atoms than ESR finds. A real centre that hops or tunnels between like distortions shows their average, and one on another of the host's sites may differ.", "approximate_point_group": "Cs", "shells": [{"nucleus": "⁵³Cr", "count": 1, "role": "the defect's own and the one with the most spin in HSE06", "place_Å": "0.00 0.00 0.00", "neighbours": "5 O at 1.90 to 2.04 Å", "spin_on_each_atom": {"HSE06": 2.818, "DD-PBE0": 2.814, "r²SCAN": 2.769}, "spin_in_its_sphere_in_HSE06": {"s": 0.023, "p": 0.029, "d": 2.768}, "isotropic_a_MHz": {"HSE06": 28.9, "DD-PBE0": 29.1, "r²SCAN": 26.1}, "core's_part_of_a_in_HSE06_MHz": 53.4, "axial_b_MHz": {"HSE06": 1.96, "DD-PBE0": 1.96, "r²SCAN": 1.66}, "principal_values_in_HSE06_MHz": [32.8, 27.2, 26.7], "axis_of_b_in_HSE06": "-0.64 -0.37 0.68", "quadrupole_coupling_eQVzz/h_MHz": {"HSE06": -17.8, "DD-PBE0": -17.8, "r²SCAN": -17.0}, "η_in_HSE06": 0.06}, {"nucleus": "⁶⁹Ga", "count": 1, "place_Å": "1.66 0.96 -2.38", "from_the_nearest_atom_with_the_most_spin_Å": 3.06, "neighbours": "5 O at 1.90 to 2.14 Å", "spin_on_each_atom": {"HSE06": 0.006, "DD-PBE0": 0.006, "r²SCAN": 0.007}, "spin_in_its_sphere_in_HSE06": {"s": 0.004, "p": 0.003}, "isotropic_a_MHz": {"HSE06": 27.6, "DD-PBE0": 27.7, "r²SCAN": 37.9}, "axial_b_MHz": {"HSE06": 1.14, "DD-PBE0": 1.14, "r²SCAN": 1.14}, "principal_values_in_HSE06_MHz": [29.9, 26.5, 26.4], "axis_of_b_in_HSE06": "-0.55 -0.32 0.77", "quadrupole_coupling_eQVzz/h_MHz": {"HSE06": 7.0, "DD-PBE0": 7.01, "r²SCAN": 6.77}, "η_in_HSE06": 0.34}, {"nucleus": "⁶⁹Ga", "count": 2, "place_Å": "-1.61 2.94 0.07", "from_the_nearest_atom_with_the_most_spin_Å": 3.36, "neighbours": "5 O at 1.86 to 2.20 Å", "spin_on_each_atom": {"HSE06": 0.007, "DD-PBE0": 0.007, "r²SCAN": 0.009}, "spin_in_its_sphere_in_HSE06": {"s": 0.004, "p": 0.003, "d": 0.001}, "isotropic_a_MHz": {"HSE06": 24.5, "DD-PBE0": 24.5, "r²SCAN": 34.0}, "axial_b_MHz": {"HSE06": 0.94, "DD-PBE0": 0.95, "r²SCAN": 0.99}, "principal_values_in_HSE06_MHz": [26.4, 23.8, 23.3], "axis_of_b_in_HSE06": "0.10 0.99 0.13", "quadrupole_coupling_eQVzz/h_MHz": {"HSE06": 13.8, "DD-PBE0": 13.8, "r²SCAN": 12.9}, "η_in_HSE06": 0.33}, {"nucleus": "¹¹⁵In", "count": 2, "place_Å": "0.04 -1.88 3.10", "from_the_nearest_atom_with_the_most_spin_Å": 3.63, "neighbours": "6 O at 2.15 to 2.21 Å", "spin_on_each_atom": {"HSE06": 0.002, "DD-PBE0": 0.002, "r²SCAN": 0.003}, "spin_in_its_sphere_in_HSE06": {"s": 0.002, "p": 0.001}, "isotropic_a_MHz": {"HSE06": 14.9, "DD-PBE0": 14.8, "r²SCAN": 23.1}, "axial_b_MHz": {"HSE06": 0.83, "DD-PBE0": 0.84, "r²SCAN": 0.9}, "principal_values_in_HSE06_MHz": [16.5, 14.1, 14.0], "axis_of_b_in_HSE06": "0.01 -0.66 0.75", "quadrupole_coupling_eQVzz/h_MHz": {"HSE06": 152, "DD-PBE0": 152, "r²SCAN": 144}, "η_in_HSE06": 0.91}, {"nucleus": "¹¹⁵In", "count": 1, "place_Å": "1.70 0.98 3.10", "from_the_nearest_atom_with_the_most_spin_Å": 3.67, "neighbours": "6 O at 2.16 to 2.25 Å", "spin_on_each_atom": {"HSE06": 0.002, "DD-PBE0": 0.002, "r²SCAN": 0.003}, "spin_in_its_sphere_in_HSE06": {"s": 0.001, "p": 0.001}, "isotropic_a_MHz": {"HSE06": 11.2, "DD-PBE0": 11.1, "r²SCAN": 16.4}, "axial_b_MHz": {"HSE06": 0.78, "DD-PBE0": 0.78, "r²SCAN": 0.83}, "principal_values_in_HSE06_MHz": [12.8, 10.5, 10.4], "axis_of_b_in_HSE06": "0.58 0.34 0.74", "quadrupole_coupling_eQVzz/h_MHz": {"HSE06": 208, "DD-PBE0": 207, "r²SCAN": 198}, "η_in_HSE06": 0.52}, {"nucleus": "¹⁷O", "count": 2, "place_Å": "0.15 -1.93 -0.14", "from_the_nearest_atom_with_the_most_spin_Å": 1.94, "neighbours": "1 Ga at 1.86 Å, 1 Cr at 1.94 Å and 1 Zn at 2.01 Å", "spin_on_each_atom": {"HSE06": 0.038, "DD-PBE0": 0.038, "r²SCAN": 0.043}, "spin_in_its_sphere_in_HSE06": {"s": 0.002, "p": 0.009}, "isotropic_a_MHz": {"HSE06": -7.15, "DD-PBE0": -7.17, "r²SCAN": -9.62}, "core's_part_of_a_in_HSE06_MHz": 0.58, "axial_b_MHz": {"HSE06": 2.15, "DD-PBE0": 2.14, "r²SCAN": 2.12}, "principal_values_in_HSE06_MHz": [-9.67, -8.92, -2.85], "axis_of_b_in_HSE06": "0.77 0.63 0.09", "quadrupole_coupling_eQVzz/h_MHz": {"HSE06": 4.57, "DD-PBE0": 4.58, "r²SCAN": 4.53}, "η_in_HSE06": 0.42}, {"nucleus": "¹⁷O", "count": 1, "place_Å": "1.63 0.94 -0.24", "from_the_nearest_atom_with_the_most_spin_Å": 1.9, "neighbours": "1 Cr at 1.90 Å, 2 Zn at 1.98 Å and 1 Ga at 2.14 Å", "spin_on_each_atom": {"HSE06": 0.025, "DD-PBE0": 0.026, "r²SCAN": 0.033}, "spin_in_its_sphere_in_HSE06": {"s": -0.001, "p": -0.001}, "isotropic_a_MHz": {"HSE06": 2.85, "DD-PBE0": 2.79, "r²SCAN": -0.01}, "core's_part_of_a_in_HSE06_MHz": 0.18, "axial_b_MHz": {"HSE06": 3.01, "DD-PBE0": 2.98, "r²SCAN": 2.81}, "principal_values_in_HSE06_MHz": [8.87, -1.78, 1.44], "axis_of_b_in_HSE06": "0.85 0.49 -0.21", "quadrupole_coupling_eQVzz/h_MHz": {"HSE06": -2.41, "DD-PBE0": -2.39, "r²SCAN": -2.45}, "η_in_HSE06": 0.77}, {"nucleus": "⁶⁷Zn", "count": 2, "place_Å": "1.69 2.89 0.14", "from_the_nearest_atom_with_the_most_spin_Å": 3.35, "neighbours": "4 O at 1.98 to 2.01 Å", "spin_on_each_atom": {"HSE06": 0.003, "DD-PBE0": 0.003, "r²SCAN": 0.004}, "spin_in_its_sphere_in_HSE06": {"s": 0.002, "p": 0.001}, "isotropic_a_MHz": {"HSE06": 2.83, "DD-PBE0": 2.86, "r²SCAN": 3.92}, "axial_b_MHz": {"HSE06": 0.2, "DD-PBE0": 0.2, "r²SCAN": 0.21}, "principal_values_in_HSE06_MHz": [3.24, 2.65, 2.62], "axis_of_b_in_HSE06": "0.31 0.94 0.14", "quadrupole_coupling_eQVzz/h_MHz": {"HSE06": -4.79, "DD-PBE0": -4.81, "r²SCAN": -5.14}, "η_in_HSE06": 0.43}], "agreement_between_methods": {"about": "Each is against HSE06. The overlap is 1 − Σ|s − s′|/Σ(|s| + |s′|) over all atoms, and is 1 where their spins are the same. The counts and the mean are over the shells above that have a principal value of 5 MHz or more in HSE06, and the mean is of the changes' sizes, in the principal value whose axis lies nearest to that of HSE06's largest. DD-PBE0 has nearly HSE06's share of exact exchange in this host, so their agreement is little test.", "DD-PBE0": {"overlap_of_the_atoms'_spins": 1.0, "shells_with_the_same_sign_of_a": "7 of 7", "same_strongest_shell": true, "mean_change_in_the_largest_principal_value_percent": 0}, "r²SCAN": {"overlap_of_the_atoms'_spins": 0.98, "shells_with_the_same_sign_of_a": "6 of 7", "same_strongest_shell": false, "mean_change_in_the_largest_principal_value_percent": 34}}, "host_crystal": {"space_group": "P2/m", "primitive_cell_Å": ["6.6346 0.0248 0.0275", "-1.6479 2.8543 0.0000", "1.6985 0.9806 8.6074"], "supercell_matrix": [[-2, -3, 1], [0, 3, -1], [-1, -3, -1]], "nearest_image_Å": 13.2}, "run_times": ["a rough start in PBEsol or PBEsol+U, an HSE06 relaxation, and the couplings in HSE06 and then in the three other methods, in VASP (168 atoms): 13,015 s on 32 vCPUs (AMD EPYC)."]}